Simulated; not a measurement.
{"film": "CoSi2", "face": "CoSi₂(110)", "precursor": "Co(acac)2", "co_reactants": ["Si2H6"], "abbreviations": {"Hacac": "acetylacetone (enol), C5H8O2", "acac": "acetylacetonate, C5H7O2"}, "about": "A calculated cycle of thermal atomic layer deposition (ALD), in growth on one face of the film itself, so it says nothing of nucleation on another material. Its values are calculated, and use a measurement only where they say so. The precursor and the process may never have been tried, and volatility wasn't calculated. * marks an adsorbed species, (g) a gas and (s) a solid. Formulas show which atoms are joined, and no multiple bonds.", "caveat": "In rev-vdW-DF2's tests of this slab with Cl, CO and an adatom, a finer k-mesh than the energies' moved an energy of adsorption by up to 0.03 eV (1.8%), a wider cell (where the site was the same) by 0.02 eV (1.3%), and more held layers by 0.03 eV (1.8%), where the percentages are of those energies' mean size.", "series": ["Thermal ALD on CoSi₂(110) with Si2H6, in which the metal's precursor changes", "Thermal ALD on CoSi₂(110) from Co(acac)2, in which the co-reactant changes", "Thermal ALD from Co(acac)2 and Si2H6, in which the film or its face changes"], "conditions": "Co(acac)2 at 10 Pa for 2 s, then Si2H6 at 100 Pa for 10 s, each followed by 5 s in vacuum.", "method": {"slab": "The slab was cut from the crystal at rev-vdW-DF2's lattice (a = 5.349 Å), and is 7.6 Å thick, with its lowest 60% of atoms held and Co and Si outermost. In rev-vdW-DF2 its surface energy is 16% above that of the lowest face that was tried, (111), at chemical potentials midway between those of the film's equilibria with its two neighbouring solids.", "dft": "Plane-wave PAW DFT in our DFT code. Each adsorbed fragment and each step was calculated alone on a slab about 11 to 14 Å wide. Learned potentials proposed poses and paths, and rev-vdW-DF2 gave the structures and the adsorbates' harmonic vibrations. r²SCAN+rVV10, optB88-vdW and RPBE are single points on those. optB88-vdW is close kin to rev-vdW-DF2, so their agreement shows little. RPBE has no dispersion, and can leave a molecule unbound on those structures, which acts as a false barrier to its landing, so its kinetics means little for bulky precursors.", "network": "The steps were listed by rule: the loss of each ligand, the scissions of small fragments, chosen transfers of H and of ligands, and the ways to volatile products. A step outside that list may be faster. A metal complex or silane that any of our cycles doses is taken only in the pose in which it lands, even where a step makes it on the face. Some have a form that is lower by 0.2 to about 2 eV, so such a step can be far too slow. A larger ligand breaks down only by the one or two routes that a rough search with the learned potential PET-MAD found easiest, and takes H in one order. That choice matters: for one Ru precursor, adding other cycles' carbon fragments cut the growth 7 to 600 times, and the precursor's own deposition thousands of times.", "rates": "Harmonic transition-state theory, on the adsorbates' own modes less a saddle's lowest, with those under 50 cm⁻¹ raised to that, and ideal gases with their full entropy. There's no tunnelling, and equivalent paths count once. Diffusion and a molecule's landing in its adsorbed state are assumed to have no barrier. An atom joins or leaves a solid, with no barrier, as a bare adatom. On a flat face a lone one usually lies well above the solid, so the last ligand may leave more easily at a real step or island. A metal atom can also do so with one of the face's O, as at a kink, and in a further run with one halogen. Either can give etching, which may or may not be real. Where DFT's layers of a compound film's own elements, or of Al or Zn, gather into islands, atoms also pass straight between those and the solids, which can speed etching as well as growth, though a step's values are a lone adatom's. Other atoms first have to leave theirs.", "simulation": "Our own mean-field rate equations, with 15 sites a nm² and nothing fitted to measurements, ran from the clean face for up to 100 cycles. Residues can go on building up for thousands, so even a growth that isn't marked as still changing may later fall, or stop. By-products never return, one with a metal, Si or B but no C or H leaves no faster than its vapour pressure in that functional allows (where it isn't also a reactant, and the calculated solids and 100 Pa of O2 can make it up; RPBE's is often many powers of ten above the others', and can give false etching), and the face keeps its structure. In a cycle, residues stay on top and block the face, and a solid that their chemical potentials favour is only noted. The precursor was also run by itself, on the steps that all its cycles on this face share, and once more with its metal's carbides, nitrides, oxides and phosphides free to grow and one atomic layer of the film within reach. Any carbon of its own can also become graphite, with no barrier, in a third such run, and in no other. In those three its own O, and its N except on a nitride, are crowded as its other fragments are. No other solid has a surface of its own, so the model can miss the growth of an oxide that ends a real window. The cycles ended sooner only where they repeated exactly, or were very slow to integrate. Any others are marked as still changing if their deposit varied by over 5% plus 0.005 atoms a nm² in the last 30, unless they swing. A swing's mean can depend on the time steps. The metal and each calculated compound of the film's two elements can grow, with no barrier to nucleation or to mixing, though a bare metal atom reaches a compound only through its pure solid, and one atomic layer of the earlier film can react in each cycle, or in the whole of a reactant's run by itself. Many windows rest on that depth. Si or B that nothing takes up stays adsorbed, so its dose limits itself by assumption. Bare foreign adatoms that are under 1e-20 a site name no solid, unless the face also holds islands of them, or bare carbon chains.", "crowding": "A fragment's binding weakens as in DFT's layers of it, or of one with the same two or more atoms other than H, and steeply beyond the densest, which a small cell can make too sharp for a large ligand. Any other, and NH3, is raised by the layer's spreading pressure times its van der Waals footprint, and if it's volatile by at most its binding. Any attraction in DFT's layers is left out, unless single atoms gather into islands. A gas with a calculated vapour pressure counts as volatile above 1e-4 Pa, a sharp switch that can itself start or stop the growth. Only this cycle's own layers lend their curves, so another cycle on this face may crowd the same fragment differently. A molecule that may lie on top of the layer takes almost no room, so one that evaporates slowly can pile up past a layer. A metal complex's saddle is raised as its reactants are, and any other by the mean of its two sides. There are no hydrogen bonds between unlike species, so NH3 and H2O are hindered too much. In 5678 of our rev-vdW-DF2 calculations of a fragment or a saddle in a layer of another, made after this rule was chosen, the mean rise was 0.52 eV, and 0.80 eV by this rule, whose mean error was 0.50 eV (77% of the rises' mean size). 40% of those layers were of O, CO, Cl or F, and 75% on pure metals. A full layer can jam, since a step's products need their whole size in it, which can give a false lack of growth. Growth can be very sensitive to those sizes: making one residue 7% smaller cut one cycle's a hundredfold, and giving fragments that differ only in H their own sizes, in place of one, moved some onsets by over 200 K, in several functionals alike. The model also assumes that H crowds only H, that bare metal atoms crowd only each other, that a co-reactant's own O, N, halogen, Si, B, Al or Zn species crowd only each other (but for O beside a halide or oxide precursor), and that all the rest crowd each other. In DFT's layers those groups do crowd each other. The assumption stands in for a real layer's defects and for reactions on top of it, so the groups' amounts can add up to more than a real face holds. One further run has a single group. Where a layer was calculated in two cells, and its lone fragment binds more strongly in the wider one than in the narrower, that gain is left out, as is any smaller repulsion."}, "checks_against_measurements": ["This model missed our pass mark against published processes (70% of each outcome right, and temperatures within 50 K, better than guessing their median and 75% in order). So did an earlier version, whose cases guided its changes. It ran at its own doses, on flat faces, and is fitted to no case, but wasn't built blind to any. Growth counted, self-limited or not, at any temperature that the paper tried, unless one foreign solid stayed favoured. The figures are rev-vdW-DF2's. Its new cases are too few for a pass. Of 6 processes that grew the metal, it grew it in 3, but all of those are just old cases with one more dose. In 6 that grew an oxide or a nitride, it grew no metal, but nothing else either. For 7 precursors, its temperatures of decomposition were a mean 219 K from the published ones (42% of the absolute temperature; +162 K with its sign), or 120 K (23%; +40 K) if their carbon can become graphite, against 85 K for guessing their median. Many of the published ones are only upper bounds, and one is disputed. On the old cases, which are no test of the changes, it grew the metal in 19 of the 24 that did (RPBE in 4, and rev-vdW-DF2 in 2 if every adsorbate crowds every other), and wrongly in 3 of the 11 that didn't. It was off by 78 K (16%; +58 K) in 18 lowest reported temperatures of growth, against 47 K for guessing, and by 267 K (50%; +255 K) in 8 of decomposition, or 126 K (24%; +37 K) with graphite, against 86 K. Temperatures outside 50 to 650 °C count as those ends, and without graphite 9 of the 15 precursors didn't decompose below 650 °C. Most of the processes that grew the metal burn the ligands of Ru, Rh or Ir, and none confirms the model's growth from a chloride, or of a silicide or an aluminide.", "The model also missed our pass mark on published processes for Co, Cu, Ni, Pt, W and four nitrides, with no silicide or aluminide among them. They were listed beforehand, but the model was then changed after runs on closely related cycles, and a few weren't calculated. In rev-vdW-DF2 it grew the metal in 13 of 15 that did (7 if every adsorbate crowds every other, and 4 in RPBE), though two of those were only a Cu precursor's own decomposition. The count stayed at 13 until more of nitrogen's steps were added, which made it 14, but that came after these results had been seen, so the gain is no test. It grew the metal in just 2 of 12 more that had been set aside as poorer tests. It grew a conducting nitride in 2 of 10 that did, and only from 450 °C. Of 28 that gave an oxide, another nitride or nothing, it wrongly grew the conductor in 11 (4 with that crowding), and nothing in 14. With O₂ or O₃ as the only co-reactant, all 12 processes of Co, Cu, Ni and W really gave oxides, but it gave the metal in 7. It was off by a mean 122 K (23% of the absolute temperature; +89 K with its sign) in 11 lowest reported temperatures of growth, most of all on the nitrides, against 79 K for guessing their median. In 11 temperatures of decomposition, many only bounds and none on Cu or Ni, it was off by 264 K (51%; +264 K), or 135 K (26%; +84 K) with graphite, against 66 K. Those figures count as 650 °C the 2 that didn't grow below that, and the 7 that didn't decompose (1 with graphite).", "Against the tabulated enthalpies of 26 whole reactions of 12 precursors (halides, carbonyls and RuO₄), for each molecule of precursor, the mean absolute error was 1.57 eV (47% of the mean size) in rev-vdW-DF2, 1.59 (47%) in r²SCAN+rVV10, 1.94 (57%) in optB88-vdW and 1.76 (52%) in RPBE. Every one was too far uphill in every method, so the methods' spread doesn't show this error. VASP repeated three of them in all but RPBE, and was a further 0.05 to 0.36 eV uphill (2% to 13% of the error). In rev-vdW-DF2, 93 differences between them of over 0.3 eV (5.1 on average) were 15% off, and 95% had the right sign. So rev-vdW-DF2 missed our pass mark (0.5 eV and 15%). For 3 that burn two precursors' ligands, the mean absolute error was 5.53 eV (8.9% of the mean size) in rev-vdW-DF2, 4.46 (7.1%) in r²SCAN+rVV10, 5.67 (9.1%) in optB88-vdW and 4.88 (7.8%) in RPBE. So rev-vdW-DF2 missed our pass mark (the same).", "Against 15 barriers of small molecules on Ru, Rh, Ir and NiAl, derived from measurements (three are those of functionals that match molecular beams, one of them RPBE), the mean absolute error was 0.41 eV (46% of the mean size) in rev-vdW-DF2, 0.50 (55%) in r²SCAN+rVV10, 0.35 (39%) in optB88-vdW and 0.16 (18%) in RPBE. On average rev-vdW-DF2 put the 7 from the gas 0.56 eV (77%) too low, the 5 splittings on the surface 0.29 eV (31%) too low and the 3 recombinations 0.28 eV (22%) too high. In rev-vdW-DF2, 29 differences between them of over 0.2 eV (0.87 on average) were 58% off, and 86% had the right sign. So rev-vdW-DF2 missed our pass mark (0.2 eV and 25%, with differences under 50% off and 85% right in sign). RPBE met it. Trends between faces are barely tested. No measured case had a halogen, a precursor or a large ligand, or was on Mo or a silicide.", "Against 9 binding energies of H, O and small molecules on Ru, Rh and Ir, derived from measurements, the mean absolute error was 0.33 eV (29% of the mean size) in rev-vdW-DF2, 0.49 (43%) in r²SCAN+rVV10, 0.33 (29%) in optB88-vdW and 0.29 (25%) in RPBE. In rev-vdW-DF2, all of them were too strong. RPBE's error is mostly that of NH₃ and two alkanes, which it binds too weakly or not at all. In rev-vdW-DF2, 7 differences between them of over 0.2 eV (0.61 on average) were 25% off, and 100% had the right sign. So rev-vdW-DF2 missed our pass mark (0.2 eV and 25%, with differences under 50% off and 85% right in sign). Trends between faces are barely tested. No measured case had a halogen, a precursor or a large ligand, or was on Mo or a compound."], "this_network": {"fragments": 82, "steps": {"with a saddle": 106, "with no saddle on their lowest proposed path": 2, "with an estimated top": 2, "dropped, since a fragment of theirs falls apart by itself": 1}, "layers": 15}, "how_steps_are_given": "Each functional's list is the reaction energy and the barrier (electronic, in eV), and log10 of the rate constant per second at 200, 300 and 400 °C. All are for the bare face, and count from reactants that lie apart, so crowding changes them. A rate is the constant times each reactant's coverage, and a landing's is for one site at its dose's pressure. The bonds and the prefactor are rev-vdW-DF2's, and the prefactor goes with the electronic barrier at 300 °C. The lists of fastest steps rank only scissions, chosen transfers and desorption, and not additions or most other reverse steps, which may be faster.", "cycle": {"simulation": "rev-vdW-DF2's at 400 °C", "outcome": "no growth of CoSi2, with solid C favoured", "route": "A closed route for one unit of film, which doesn't run at any useful rate. It's pieced together from the commonest steps in any of that simulation's cycles, with a preference for taking up a co-reactant and for ordinary by-products.", "net": {"reaction": "Co(acac)2(g) + Si2H6(g) → CoSi2(s) + 6/5 CH2CCCCH2(g) + 4 CO(g) + 38/5 H2(g)", "electronic energy, and free energy at 200, 300 and 400 °C with each gas at 1 bar, in eV": {"rev-vdW-DF2": [8.7, 0.15, -1.32, -2.8], "r²SCAN+rVV10": [10.32, 1.77, 0.3, -1.18], "optB88-vdW": [8.8, 0.25, -1.22, -2.7], "RPBE": [7.74, -0.81, -2.28, -3.76]}, "agreement": "The functionals disagree on the sign at 300 °C, where they differ by up to 2.58 eV, or 202% of its mean size.", "by_other_methods": {"about": "Enthalpy at 298 K, partly from measurement. The gases and the solid's free atoms are in each method, in Gaussians, with rev-vdW-DF2's vibrations. The atoms condense by their elements' measured enthalpies of sublimation (CRC Handbook, 2000), and a compound forms from its elements in rev-vdW-DF2. It has no spin–orbit coupling, whose lowering of a heavy atom would put deposition further downhill. No rate or simulation uses it. Against the tabulated enthalpies of 12 reductions of gaseous halides and oxides by H₂, the mean absolute error was 0.46 eV (20% of the mean size) in ωB97M-V, 0.55 (23%) in ωB97M(2) and 0.35 (15%) in CCSD(T). So ωB97M-V missed our pass mark (0.5 eV and 15%). On the 26 reactions by which the slabs' methods were checked, the mean absolute error was 0.72 eV (21% of the mean size) in ωB97M-V, 0.85 (25%) in ωB97M(2) and 0.32 (9.4%) in CCSD(T). On the 3 that burn ligands, the mean absolute error was 1.68 eV (2.7% of the mean size) in ωB97M-V, 1.68 (2.7%) in ωB97M(2) and 0.32 (2.1%) in CCSD(T) (on the 1 that gave a value). No scored case had Rh or Ir. The double hybrid ωB97M(2) can break down on Ni and Co complexes: it gives 4.0 eV for Ni(CO)4 → Ni + 4 CO, over twice CCSD(T)'s 1.9. No scored case had Co.", "enthalpy_at_25_°C_eV": {"ωB97M-V": 7.27, "ωB97M(2)": 7.27}}}, "doses": [{"dose": "Co(acac)2", "sum": "Co(acac)2(g) + 2 Si* → CoSi2(s) + 6/5 CH2CCCCH2(g) + 4/5 CH2CCCCH* + 17/5 H2(g) + 4 O*", "steps": [{"step": "Co(acac)2(g) → Co(acac)2*", "rev-vdW-DF2": [-3.08, 0.0, 3.7, 3.7, 3.6], "r²SCAN+rVV10": [-3.24, 0.0, 3.7, 3.7, 3.6], "optB88-vdW": [-3.13, 0.0, 3.7, 3.7, 3.6], "RPBE": [-0.18, 0.0, -2.6, -2.8, -2.9]}, {"step": "Co(acac)2* → Co(acac)* + acac*", "rev-vdW-DF2": [-1.63, 0.94, 3.5, 5.3, 6.5], "r²SCAN+rVV10": [-1.48, 0.51, 8.1, 9.1, 9.7], "optB88-vdW": [-1.41, 0.9, 4.0, 5.6, 6.8], "RPBE": [-1.59, 0.23, 11.1, 11.5, 11.8], "bonds_at_the_saddle": "Co–O 2.28 Å", "log10_prefactor": 13.6}, {"step": "Co(acac)* → Co(CH3C(O)CC(CH3)O)* + H*", "note": "Its top is the highest of several saddles.", "rev-vdW-DF2": [-0.03, 0.65, 6.7, 7.8, 8.6], "r²SCAN+rVV10": [-0.09, 0.73, 5.8, 7.1, 8.0], "optB88-vdW": [0.02, 0.7, 6.1, 7.4, 8.2], "RPBE": [-0.14, 0.53, 8.0, 8.9, 9.6], "bonds_at_the_saddle": "C–H 1.11 Å", "log10_prefactor": 13.5}, {"step": "Co(CH3C(O)CC(CH3)O)* → Co* + CH3C(O)CC(CH3)O*", "rev-vdW-DF2": [-0.48, 0.37, 8.7, 9.4, 9.9], "r²SCAN+rVV10": [-0.53, 0.36, 8.7, 9.4, 9.9], "optB88-vdW": [-0.57, 0.3, 9.3, 9.9, 10.3], "RPBE": [-0.43, 0.15, 10.9, 11.2, 11.5], "bonds_at_the_saddle": "Co–C 2.70 Å", "log10_prefactor": 12.6}, {"step": "acac* → CH3C(O)CC(CH3)O* + H*", "rev-vdW-DF2": [0.21, 0.66, 8.1, 9.1, 9.8], "r²SCAN+rVV10": [0.15, 0.7, 7.6, 8.6, 9.4], "optB88-vdW": [0.2, 0.67, 7.9, 8.9, 9.7], "RPBE": [0.23, 0.73, 7.3, 8.4, 9.2], "bonds_at_the_saddle": "C–H 1.88 Å", "log10_prefactor": 14.8}, {"step": "CH3C(O)CC(CH3)O* → CH3CCC(CH3)O* + O*", "times": "2", "rev-vdW-DF2": [-0.99, 0.58, 7.4, 8.4, 9.2], "r²SCAN+rVV10": [-1.04, 0.54, 7.8, 8.8, 9.5], "optB88-vdW": [-1.01, 0.68, 6.2, 7.5, 8.4], "RPBE": [-1.11, 0.47, 8.6, 9.4, 10.0], "bonds_at_the_saddle": "C–O 1.72 Å", "log10_prefactor": 13.5}, {"step": "CH3CCC(CH3)O* → CH3CCCCH3* + O*", "times": "2", "rev-vdW-DF2": [-0.79, 0.74, 4.8, 6.1, 7.0], "r²SCAN+rVV10": [-0.84, 0.65, 5.8, 6.9, 7.6], "optB88-vdW": [-0.82, 0.85, 3.7, 5.2, 6.2], "RPBE": [-0.79, 1.11, 0.9, 2.8, 4.2], "bonds_at_the_saddle": "C–O 1.54 Å", "log10_prefactor": 12.6}, {"step": "CH3CCCCH3* → CH3CCCCH2* + H*", "times": "2", "rev-vdW-DF2": [0.08, 0.54, 7.4, 8.2, 8.7], "r²SCAN+rVV10": [-0.12, 0.38, 9.2, 9.6, 10.0], "optB88-vdW": [0.07, 0.65, 6.2, 7.2, 7.9], "RPBE": [0.29, 0.95, 3.1, 4.6, 5.7], "bonds_at_the_saddle": "C–H 1.56 Å", "log10_prefactor": 12.9}, {"step": "CH3CCCCH2* → CH2CCCCH2* + H*", "times": "2", "rev-vdW-DF2": [0.37, 0.73, 6.2, 7.3, 8.0], "r²SCAN+rVV10": [0.3, 0.74, 6.0, 7.2, 8.0], "optB88-vdW": [0.51, 0.88, 4.5, 5.9, 6.9], "RPBE": [0.69, 1.02, 3.0, 4.7, 5.9], "bonds_at_the_saddle": "C–H 1.72 Å", "log10_prefactor": 13.6}, {"step": "CH2CCCCH2* → CH2CCCCH* + H*", "times": "4/5", "rev-vdW-DF2": [0.18, 0.6, 7.4, 8.4, 9.0], "r²SCAN+rVV10": [0.01, 0.55, 8.0, 8.8, 9.4], "optB88-vdW": [0.26, 0.67, 6.7, 7.8, 8.6], "RPBE": [0.29, 0.75, 5.9, 7.1, 8.0], "bonds_at_the_saddle": "C–H 1.73 Å", "log10_prefactor": 13.7}, {"step": "CH2CCCCH2* → CH2CCCCH2(g)", "times": "6/5", "rev-vdW-DF2": [3.3, 3.3, -14.8, -8.8, -4.6], "r²SCAN+rVV10": [3.72, 3.72, -19.3, -12.5, -7.8], "optB88-vdW": [3.14, 3.14, -13.1, -7.4, -3.4], "RPBE": [1.86, 1.86, 0.5, 3.9, 6.2], "log10_prefactor": 20.2}, {"step": "2 H* → H2*", "times": "17/5", "rev-vdW-DF2": [0.13, 0.34, 10.7, 11.4, 11.8], "r²SCAN+rVV10": [0.29, 0.49, 9.2, 10.1, 10.7], "optB88-vdW": [0.09, 0.34, 10.7, 11.4, 11.8], "RPBE": [0.07, 0.31, 11.1, 11.7, 12.1], "bonds_at_the_saddle": "H–H 1.38 Å", "log10_prefactor": 14.4}, {"step": "H2* → H2(g)", "times": "17/5", "rev-vdW-DF2": [0.39, 0.39, 11.3, 11.8, 12.2], "r²SCAN+rVV10": [0.52, 0.52, 9.9, 10.7, 11.2], "optB88-vdW": [0.36, 0.36, 11.6, 12.1, 12.4], "RPBE": [0.22, 0.22, 13.0, 13.1, 13.1], "log10_prefactor": 15.3}, {"step": "Co* → Co(s)", "reaction_energy_eV": {"rev-vdW-DF2": 1.18, "r²SCAN+rVV10": 1.08, "optB88-vdW": 1.07, "RPBE": 1.26}}, {"step": "1/2 Co(s) + Si* → 1/2 CoSi2(s)", "times": "2", "reaction_energy_eV": {"rev-vdW-DF2": -0.68, "r²SCAN+rVV10": -0.55, "optB88-vdW": -0.61, "RPBE": -0.56}}]}, {"dose": "Si2H6", "sum": "4/5 CH2CCCCH* + Si2H6(g) + 4 O* → 4 CO(g) + 21/5 H2(g) + 2 Si*", "steps": [{"step": "CH2CCCCH* → CH2CCC* + CH*", "times": "4/5", "rev-vdW-DF2": [0.23, 1.3, 0.3, 2.6, 4.3], "r²SCAN+rVV10": [0.05, 1.39, -0.7, 1.8, 3.6], "optB88-vdW": [0.2, 1.17, 1.7, 3.8, 5.3], "RPBE": [0.09, 1.16, 1.7, 3.8, 5.3], "bonds_at_the_saddle": "C–C 2.39 Å", "log10_prefactor": 14.0}, {"step": "Si2H6(g) → 2 SiH2* + 2 H*", "note": "No minimum was found for Si2H6*, whose pieces stand for it.", "rev-vdW-DF2": [-2.1, 0.0, 5.0, 5.0, 4.9], "r²SCAN+rVV10": [-2.85, 0.0, 5.0, 5.0, 4.9], "optB88-vdW": [-1.72, 0.0, 5.0, 5.0, 4.9], "RPBE": [-1.16, 0.0, 5.0, 5.0, 4.9]}, {"step": "CH2CCC* → CH2C* + C2*", "times": "4/5", "rev-vdW-DF2": [0.79, 1.68, -3.9, -0.9, 1.3], "r²SCAN+rVV10": [0.79, 1.7, -4.2, -1.1, 1.1], "optB88-vdW": [0.6, 1.6, -3.0, -0.2, 1.9], "RPBE": [0.72, 1.64, -3.5, -0.6, 1.5], "bonds_at_the_saddle": "C–C 2.31 Å", "log10_prefactor": 13.9}, {"step": "CH2C* → CHC* + H*", "times": "4/5", "rev-vdW-DF2": [0.41, 1.16, 2.1, 4.0, 5.4], "r²SCAN+rVV10": [0.14, 0.96, 4.3, 5.8, 6.9], "optB88-vdW": [0.56, 1.36, 0.0, 2.3, 3.9], "RPBE": [0.53, 1.21, 1.6, 3.6, 5.1], "bonds_at_the_saddle": "C–H 1.55 Å", "log10_prefactor": 14.3}, {"step": "CHC* → C2* + H*", "times": "4/5", "rev-vdW-DF2": [0.43, 1.29, 0.8, 3.1, 4.6], "r²SCAN+rVV10": [0.31, 1.4, -0.4, 2.0, 3.7], "optB88-vdW": [0.41, 1.31, 0.6, 2.9, 4.5], "RPBE": [0.49, 1.3, 0.7, 2.9, 4.5], "bonds_at_the_saddle": "C–H 1.61 Å", "log10_prefactor": 14.4}, {"step": "C2* → 2 C*", "times": "8/5", "rev-vdW-DF2": [0.64, 1.59, -3.5, -0.6, 1.4], "r²SCAN+rVV10": [0.49, 1.84, -6.2, -2.8, -0.5], "optB88-vdW": [0.66, 1.55, -3.1, -0.3, 1.7], "RPBE": [0.55, 1.69, -4.5, -1.5, 0.7], "bonds_at_the_saddle": "C–C 2.17 Å", "log10_prefactor": 13.3}, {"step": "SiH2* → SiH* + H*", "times": "2", "rev-vdW-DF2": [-0.36, 0.02, 12.9, 12.9, 12.9], "r²SCAN+rVV10": [-0.53, 0.0, 13.0, 13.1, 13.1], "optB88-vdW": [-0.28, 0.09, 12.2, 12.3, 12.4], "RPBE": [-0.4, 0.0, 13.0, 13.1, 13.1], "bonds_at_the_saddle": "Si–H 2.02 Å", "log10_prefactor": 13.1}, {"step": "SiH* → Si* + H*", "times": "2", "rev-vdW-DF2": [0.36, 0.63, 7.0, 8.1, 8.9], "r²SCAN+rVV10": [0.41, 0.77, 5.5, 6.9, 7.9], "optB88-vdW": [0.27, 0.56, 7.8, 8.8, 9.5], "RPBE": [0.41, 0.68, 6.4, 7.7, 8.5], "bonds_at_the_saddle": "Si–H 2.20 Å", "log10_prefactor": 13.7}, {"step": "CH* + O* → HCO*", "times": "4", "rev-vdW-DF2": [1.52, 1.95, -7.4, -3.8, -1.3], "r²SCAN+rVV10": [1.79, 2.25, -10.7, -6.5, -3.6], "optB88-vdW": [1.5, 1.96, -7.5, -3.9, -1.4], "RPBE": [1.47, 2.02, -8.1, -4.4, -1.8], "bonds_at_the_saddle": "C–O 1.76 Å", "log10_prefactor": 13.3}, {"step": "HCO* → CO* + H*", "times": "4", "rev-vdW-DF2": [-0.49, 0.72, 6.4, 7.7, 8.6], "r²SCAN+rVV10": [-0.57, 0.77, 6.0, 7.3, 8.3], "optB88-vdW": [-0.44, 0.79, 5.8, 7.2, 8.2], "RPBE": [-0.67, 0.61, 7.6, 8.7, 9.4], "bonds_at_the_saddle": "C–H 1.13 Å", "log10_prefactor": 14.1}, {"step": "CO* → CO(g)", "times": "4", "rev-vdW-DF2": [1.72, 1.72, -1.8, 1.2, 3.3], "r²SCAN+rVV10": [1.85, 1.85, -3.2, 0.1, 2.4], "optB88-vdW": [1.71, 1.71, -1.7, 1.3, 3.4], "RPBE": [1.39, 1.39, 1.7, 4.1, 5.8], "log10_prefactor": 16.3}, {"step": "C* + H* → CH*", "times": "16/5", "rev-vdW-DF2": [-0.91, 0.87, 4.3, 5.9, 7.0], "r²SCAN+rVV10": [-0.86, 1.02, 2.8, 4.7, 6.0], "optB88-vdW": [-0.91, 0.89, 4.2, 5.8, 6.9], "RPBE": [-0.96, 0.9, 4.0, 5.7, 6.8], "bonds_at_the_saddle": "C–H 1.75 Å", "log10_prefactor": 13.6}, {"step": "2 H* → H2*", "times": "21/5", "values": "as above"}, {"step": "H2* → H2(g)", "times": "21/5", "values": "as above"}]}]}, "competing_reactions": {"fastest_steps_of_each_reactant_and_ligand": {"Co(acac)2*": [{"step": "Co(acac)2* → Co(acac)* + acac*", "values": "as above"}, {"step": "Co(acac)2* → Co(CH3C(O)CC(CH3)O)(acac)* + H*", "rev-vdW-DF2": [0.56, 1.27, 2.1, 4.2, 5.6], "r²SCAN+rVV10": [0.66, 1.43, 0.4, 2.8, 4.5], "optB88-vdW": [0.7, 1.3, 1.8, 3.9, 5.5], "RPBE": [0.32, 1.31, 1.7, 3.8, 5.4], "bonds_at_the_saddle": "C–H 1.83 Å", "log10_prefactor": 15.4}, {"step": "Co(acac)2* + H* → Co(acac)* + Hacac*", "note": "Its top isn't a converged saddle, but is held where a learned potential's was.", "rev-vdW-DF2": [-1.21, -9.1, -5.1, -2.4], "r²SCAN+rVV10": [-0.93, 2.24, -10.4, -6.3, -3.3], "optB88-vdW": [-0.95, 2.11, -9.0, -5.1, -2.3], "RPBE": [-1.01, 1.92, -6.9, -3.4, -0.9], "log10_prefactor": 13.5}, {"step": "Co(acac)2* → Co(acac)2(g)", "rev-vdW-DF2": [3.08, 3.08, -11.7, -6.0, -2.0], "r²SCAN+rVV10": [3.24, 3.24, -13.3, -7.3, -3.2], "optB88-vdW": [3.13, 3.13, -12.1, -6.4, -2.3], "RPBE": [0.18, 0.18, 13.0, 13.1, 13.1], "log10_prefactor": 21.1}], "acac*": [{"step": "acac* → CH3C(O)CC(CH3)O* + H*", "values": "as above"}, {"step": "acac* → CH3C(CH)O* + CH3CO*", "rev-vdW-DF2": [-0.03, 0.61, 7.5, 8.6, 9.4], "r²SCAN+rVV10": [-0.15, 0.64, 7.2, 8.3, 9.1], "optB88-vdW": [-0.02, 0.61, 7.6, 8.6, 9.4], "RPBE": [-0.21, 0.52, 8.5, 9.4, 10.1], "bonds_at_the_saddle": "C–C 2.16 Å", "log10_prefactor": 14.0}, {"step": "acac* → CH3CCHC(CH3)O* + O*", "rev-vdW-DF2": [-1.22, 0.56, 7.6, 8.5, 9.2], "r²SCAN+rVV10": [-1.37, 0.56, 7.5, 8.5, 9.2], "optB88-vdW": [-1.24, 0.59, 7.2, 8.2, 8.9], "RPBE": [-1.21, 0.67, 6.4, 7.5, 8.4], "bonds_at_the_saddle": "C–O 1.78 Å", "log10_prefactor": 13.4}]}, "the_precursor_alone": {"about": "One dose and purge of the precursor on the clean face at 400 °C, in rev-vdW-DF2's simulation.", "gases_given_off_less_taken_up_per_nm2": {"H2(g)": 4.1, "Co(acac)2(g)": -1.1, "C2H2(g)": 0.23, "CH3CCH(g)": 0.22}, "left_on_each_nm2": {"Si*": 7.1, "O*": 4.2, "Co*": 3.9, "CH2CCCCH*": 1.5, "CH2CCC*": 0.47, "C2*": 0.13}, "one_of_its_routes": "Co(acac)2(g) → Co* + 2 CH2CCCCH* + 4 H2(g) + 4 O*", "steps": [{"step": "Co(acac)2(g) → Co(acac)2*", "values": "as above"}, {"step": "Co(acac)2* → Co(acac)* + acac*", "values": "as above"}, {"step": "Co(acac)* → Co(CH3C(O)CC(CH3)O)* + H*", "values": "as above"}, {"step": "Co(CH3C(O)CC(CH3)O)* → Co* + CH3C(O)CC(CH3)O*", "values": "as above"}, {"step": "acac* → CH3C(O)CC(CH3)O* + H*", "values": "as above"}, {"step": "CH3C(O)CC(CH3)O* → CH3CCC(CH3)O* + O*", "times": "2", "values": "as above"}, {"step": "CH3CCC(CH3)O* → CH3CCCCH3* + O*", "times": "2", "values": "as above"}, {"step": "CH3CCCCH3* → CH3CCCCH2* + H*", "times": "2", "values": "as above"}, {"step": "CH3CCCCH2* → CH2CCCCH2* + H*", "times": "2", "values": "as above"}, {"step": "CH2CCCCH2* → CH2CCCCH* + H*", "times": "2", "values": "as above"}, {"step": "2 H* → H2*", "times": "4", "values": "as above"}, {"step": "H2* → H2(g)", "times": "4", "values": "as above"}]}, "by_thermodynamics": {"about": "Each reactant's most favourable overall reaction by itself or with the film, whatever its rate, among the calculated solids and this network's gases, by rev-vdW-DF2's free energy at 300 °C.", "Co(acac)2": {"reaction": "13 CoSi2(s) + Co(acac)2(g) → 14 CoSi(s) + 2 SiO2(s) + 10 SiC(s) + 7 H2(g)", "electronic energy, and free energy at 200, 300 and 400 °C with each gas at 1 bar, in eV": {"rev-vdW-DF2": [-13.3, -16.89, -17.33, -17.77], "r²SCAN+rVV10": [-13.36, -16.95, -17.39, -17.83], "optB88-vdW": [-13.88, -17.47, -17.92, -18.35], "RPBE": [-9.16, -12.75, -13.19, -13.63]}, "agreement": "The functionals agree on the sign at 300 °C, where they differ by up to 4.73 eV, or 29% of its mean size."}, "Si2H6": {"reaction": "Si2H6(g) → 2 Si(s) + 3 H2(g)", "electronic energy, and free energy at 200, 300 and 400 °C with each gas at 1 bar, in eV": {"rev-vdW-DF2": [-0.58, -1.56, -1.74, -1.92], "r²SCAN+rVV10": [-0.48, -1.46, -1.64, -1.82], "optB88-vdW": [-0.52, -1.49, -1.67, -1.86], "RPBE": [-0.12, -1.1, -1.28, -1.46]}, "agreement": "The functionals agree on the sign at 300 °C, where they differ by up to 0.46 eV, or 29% of its mean size."}}, "decomposition_in_the_gas": {"method": "Single points in Gaussian bases in our DFT code, on PBE0-D3(BJ) structures, for the single steps that a search with the learned potential OrbMol-v2 found likeliest. Saddles have transition-state theory's rates, and bonds that break without one a ceiling, from rejoining at every collision. The rates are for 10 Pa of the vapour in 100 Pa of N2, and are forward ones alone, so less is lost where the products rejoin. Surfaces, chains and routes of several steps aren't counted, and can be far faster. Against 5 measured rates of silanes' and aluminium alkyls' eliminations at high pressure, the rates were off by a mean factor of 18.1 in ωB97M-V, 19.8 in PBE0-D3(BJ) and 86.0 in r²SCAN-D4. As free-energy barriers, in ωB97M-V, 8 differences between them of over 0.2 eV (0.68 on average) were 29% off, and 100% had the right sign. So ωB97M-V missed our pass mark (tenfold, with differences under 50% off and 85% right in sign). No transition metal's rate was checked, nor the slowing at low pressure. These rates aren't in the simulation.", "Co(acac)2": {"fastest_at_400_°C": "Co(acac)2 → Co(acac)(CH3) + CH3C(O)CHCO", "log10 of a ceiling on the calculated channels' forward rate per second at 200, 300 and 400 °C": {"ωB97M-V": [-13.3, -8.4, -4.9], "PBE0-D3(BJ)": [-13.6, -8.6, -5.1], "r²SCAN-D4": [-11.6, -6.2, -3.0], "ωB97M(2)": [-12.9, -8.0, -4.6]}}, "Si2H6": {"fastest_at_400_°C": "Si2H6 → SiH4 + SiH2", "doubts": ["Some of these results are doubtful; see the notes after them."], "log10 of the calculated channels' forward rate per second at 200, 300 and 400 °C": {"ωB97M-V": [-7.6, -3.8, -1.2], "PBE0-D3(BJ)": [-9.8, -5.4, -2.5], "r²SCAN-D4": [-9.9, -5.5, -2.6], "ωB97M(2)": [-8.0, -4.1, -1.5], "CCSD(T)": [-8.0, -4.1, -1.5]}, "notes_on_the_results": {"doubts": ["This molecule is one of the check's. At 327 °C and high pressure, ωB97M-V's rate for single molecules is 25 times too fast."]}}}}, "simulated_growth": {"about": "Simulated every 25 °C. Growth is the metal's atoms a nm² in the last cycle, and counts from 0.15. It's unlimited, as in chemical vapour deposition, if it's over 30 or if a dose of the precursor by itself still deposits over a quarter as much after 200 to 1,900 s of it, on the shared steps, which lack any traps or routes that this cycle's add. That deposit may then still be changing, by tenfold or more. What one reactant deposits otherwise is named at about that share, and etching is a net loss of the metal. Such rates assume an endless supply of gas. Self-limited growth needn't be saturated, since the cycle may clear the residues that stop a reactant by itself. A window is where growth is self-limited, the metal's share of the deposit is within 9 at.% of the film's, the precursor doesn't go on depositing with its residues, and no foreign solid is named. One is named only if it's favoured at the end of every dose (in unlimited growth, of the precursor's), among the elements and the incomplete set of compounds, nearly all binary, that were calculated. The face also has to hold over one atom a nm² of each of its foreign elements, even if only in whole ligands, so a solid may be favoured within a window too. Of several, the one that gains most for each of its atoms is named, though another may be more stable. All four functionals put every checked deposition from a halide, a carbonyl or RuO4 too far uphill, by about half of its enthalpy's mean size, so a lack of growth, or etching, may be false even where they agree.", "doubt": "The precursor's carbon has no sink in the model's main runs, so any that stays shuts the face, and limits the growth by assumption. A lack of deposition by the precursor alone, or a window's upper end, is therefore no sign that it's stable. In the other limit, if its carbon can also become graphite with no barrier, which may be too easy, the precursor alone still stops up to 650 °C in rev-vdW-DF2. Other residues, or fragments that don't reach bare C, can still shut the face, so that is no sign of stability either. Each functional takes free Co(acac)2 at its own lowest spin, with 1 unpaired electron in rev-vdW-DF2, but 3 in r²SCAN+rVV10. On the face they all began from rev-vdW-DF2's spin, so one that favours another may bind it too weakly, by up to several tenths of an eV.", "rev-vdW-DF2": {"outcomes": {"50 to 650 °C": "no growth of CoSi2, with solid C favoured"}, "°C": [100, 150, 200, 250, 300, 350, 400], "Co in a cycle": [0, 0, 0, 0, 0, 0, 0], "Si in a cycle": [0.0094, 0, 0, 0, 0, 0, 0], "Co from the precursor alone, with no sink for its carbon": [0, 0, 0, 0, 0, 0, 0], "Co from the precursor alone, if its residues can form solids, and its carbon graphite, with no barrier": [0, 0, 0, 0, 0, 0.019, 0.0069], "still_changing_in_the_last_cycle": "100 and 550 to 600 °C", "C left in broken ligands by its first dose": [20, 19, 15, 9.4, 9.5, 9.6, 9.5], "at_400_°C_where_the_cycles_give_no_growth": {"left_on_each_nm2": {"Si*": 15, "O*": 4.2, "CH2CCC*": 1.7, "C2*": 1.0}, "most_limiting_step": "None was confirmed. Making CH2CCCCH2* → CH2CCCCH2(g) ten times faster both ways raises the growth a few cycles later from 2.3e-06 to 5.5e-06, the most of 29 tried that pile up no residue, but that gain fades. Over the last 20 of 200 more cycles the mean growth is 2.7e-07 with that haste, and 1.5e-07 without. No other step was followed so long."}}, "r²SCAN+rVV10": {"outcomes": {"50 °C": "no growth of CoSi2, with solid SiO2 favoured", "75 to 125 °C": "no growth of CoSi2, with solid SiC favoured", "150 to 650 °C": "no growth of CoSi2, with solid C favoured"}, "°C": [100, 150, 200, 250, 300, 350, 400], "Co in a cycle": [0, 0, 0, 0, 0, 0, 0], "Si in a cycle": [0, 0, 0, 0, 0, 0, 0], "Co from the precursor alone, with no sink for its carbon": [0, 0, 0, 0, 0, 0, 0], "Co from the precursor alone, if its residues can form solids, and its carbon graphite, with no barrier": [0, 0, 0, 0, 0, 0, 0.015], "still_changing_in_the_last_cycle": "75 °C", "C left in broken ligands by its first dose": [12, 12, 10, 10, 10, 10, 9.7], "at_400_°C_where_the_cycles_give_no_growth": {"left_on_each_nm2": {"Si*": 15, "O*": 4.7, "CH2CCC*": 1.4, "C2*": 1.4}, "most_limiting_step": "The face is still slowly filling with C and O, of which the doses remove less than they bring."}}, "optB88-vdW": {"outcomes": {"50 to 600 °C": "no growth of CoSi2, with solid C favoured", "625 to 650 °C": "self-limited growth, with solid C favoured"}, "°C": [100, 150, 200, 250, 300, 350, 400], "Co in a cycle": [0, 0, 0, 0, 0, 0, 0], "Si in a cycle": [0, 0, 0, 0, 0, 0, 0], "Co from the precursor alone, with no sink for its carbon": [0, 0, 0, 0, 0, 0, 0], "Co from the precursor alone, if its residues can form solids, and its carbon graphite, with no barrier": [0, 0, 0, 0, 0, 0, 0], "C left in broken ligands by its first dose": [22, 20, 12, 7.9, 8.8, 8.7, 8.4], "at_400_°C_where_the_cycles_give_no_growth": {"left_on_each_nm2": {"Si*": 15, "O*": 4.8, "CH2CCC*": 1.6, "C2*": 0.77}, "most_limiting_step": "Co(acac)2* → Co(acac)* + acac*, in the dose and purge of Co(acac)2. Its barrier on the bare face is 0.90 eV. Made ten times faster both ways, it raises the growth a few cycles later from 1.1e-07 to 1e-06, the most of 29 tried that pile up no residue. Over the last 20 of 200 more cycles the mean growth is 3.1e-07 with that haste, and 3.2e-08 without."}}, "RPBE": {"outcomes": {"50 to 650 °C": "no growth of CoSi2"}, "°C": [100, 150, 200, 250, 300, 350, 400], "Co in a cycle": [0, 0, 0, 0, 0, 0, 0], "Si in a cycle": [0.0092, 0, 0, 0, 0, 0, 0], "Co from the precursor alone, with no sink for its carbon": [0, 0, 0, 0, 0, 0, 0], "Co from the precursor alone, if its residues can form solids, and its carbon graphite, with no barrier": [0, 0, 0, 0, 0, 0, 0], "still_changing_in_the_last_cycle": "100 to 125 °C", "C left in broken ligands by its first dose": [0.0076, 0.0057, 0, 0, 0, 0, 0], "at_400_°C_where_the_cycles_give_no_growth": {"left_on_each_nm2": {"Si*": 15, "O*": 0.38, "C2*": 0.12}}}, "rev-vdW-DF2, if every adsorbate crowds every other": {"50 to 150 °C": "no growth of CoSi2, with solid C favoured", "175 to 350 °C": "no growth of CoSi2, with solid SiO2 favoured", "375 to 500 °C": "no growth of CoSi2, with solid C favoured", "525 to 650 °C": "no growth of CoSi2, with solid SiO2 favoured"}}, "one_simulated_cycle": {"about": "Cycle 100 of rev-vdW-DF2's simulation at 400 °C, on each nm². Only the largest amounts are given.", "doses": [{"dose": "Co(acac)2", "gases_given_off_less_taken_up": {}, "left_after_its_purge": {"Si*": 15, "O*": 4.2, "CH2CCC*": 1.7, "C2*": 1.0}, "change_in_solids": {}}, {"dose": "Si2H6", "gases_given_off_less_taken_up": {}, "left_after_its_purge": {"Si*": 15, "O*": 4.2, "CH2CCC*": 1.7, "C2*": 1.0}, "change_in_solids": {}}]}, "simulated_window_up_to_400_°C": {"rev-vdW-DF2": "none", "r²SCAN+rVV10": "none", "optB88-vdW": "none", "RPBE": "none", "agreement": "No functional has one.", "rev-vdW-DF2, if every adsorbate crowds every other": "none"}}